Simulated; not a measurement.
{"formula": "KMo3O9", "space_group": "C2/m", "property": "each d shell's own U and V, and the gap and moments with them", "method": {"name": "linear response for U and V in r²SCAN, starting from the crystal as relaxed in r²SCAN+U (U = 2.7 eV on Mo)", "program": "dft", "settings": {"element": "Mo"}, "run_in": "r²SCAN+U+V", "as_run": ["The DFT code calculated U and V by linear response in r²SCAN, from small finite shifts of the levels, in the ground state's magnetic order and with no atom moved, and repeated that until they were self-consistent."], "by_quantity": ["band gap, spin moment of Mo: r²SCAN with its own U and V"], "in_general": "U, the repulsion within a d shell, and V, that with the ligands' p shells, come from their occupations' response to shifted levels, self-consistently in r²SCAN, on the ground state's structure and magnetic order. A U belongs to its functional and orbitals, here the 2+ ions'. Gaps missed measured ones by 0.4 eV on average in chlorides, bromides and chalcogenides, and 1 in oxides. MnF₂'s is over 3 eV too narrow. The DFT code calculates the states, their responses and each U and V. Our own scripts take means, gaps and orbitals' shares from its outputs, and the middle of any V that it gives only as a range.", "caveats": ["U and V are calculated, but the orbitals on which they act were chosen here partly for giving gaps nearer to some measured ones, perhaps including this crystal's."]}, "notes": ["The DFT code calculated U and V by linear response in r²SCAN, from small finite shifts of the levels, in the ground state's magnetic order and with no atom moved, and repeated that until they were self-consistent."], "structure": {"cell": {"a": 14.634, "b": 7.666, "c": 6.409, "beta": 92.4}, "sites": [["K", "4i", 0.1909, 0, 0.8391], ["Mo", "4i", 0.3768, 0, 0.3616], ["Mo", "8j", 0.0604, 0.2399, 0.2665], ["O", "4g", 0, 0.2442, 0], ["O", "4i", 0.0374, 0, 0.2942], ["O", "4i", 0.2763, 0, 0.4856], ["O", "4i", 0.3481, 0, 0.102], ["O", "4i", 0.4609, 0, 0.6943], ["O", "8j", 0.0826, 0.2634, 0.5861], ["O", "8j", 0.1702, 0.2348, 0.1993]], "relaxed_in": "r²SCAN+U (U = 2.7 eV on Mo)", "starting_structure": "a measured one from the Crystallography Open Database"}, "values": {"mean_U_by_linear_response_in_r²SCAN_in_eV": 4.62, "mean_V_to_the_ligands_by_linear_response_in_r²SCAN_in_eV": 1.19, "band_gap_by_r²SCAN+U+V_in_eV": 1.22, "band_gap_by_r²SCAN+U_with_its_own_U_and_no_V_in_eV": 0.88, "largest_moment_of_an_atom_by_r²SCAN+U+V_in_μB": 0.22}, "notes_on_the_results": {"notes": ["U: Mo1 3.91 and Mo2 4.97 eV. V: Mo–O 1.43 eV at 1.68 Å and 0.59 to 0.67 eV at 2.42 Å, with 0.98 to 1.55 eV at lengths between.", "Raising the d levels of one Mo atom drives electrons out of its shell at 0.472 per eV with the potential held, and at 0.157 once the other electrons have responded, on average over the Mo atoms. U is roughly the difference of those two rates' reciprocals.", "Occupations of the natural d orbitals, out of 1: Mo1, 3.80 electrons, 0.42, 0.40, 0.36 × 3 of each spin; Mo2, 3.76 electrons, majority 0.70, 0.41, 0.34 × 3 and minority 0.40, 0.34, 0.31 × 2, 0.25.", "Band gap: U and V give 1.22 eV, the same U alone gives 0.88 eV, and plain r²SCAN gives 0.75 eV.", "Moments within atomic spheres, with U and V, with the same U alone and with neither, in turn: Mo2 0.22, 0.27 and 0.00 μB.", "Within 0.3 eV of the k-mesh's band edges, the valence band is 63% Mo d and 35% O p, and the conduction band 57% Mo d and 41% O p. Here d is counted on the 2+ ions' orbitals."]}, "run_times": {"this_calculation": ["r²SCAN+U+V self-consistent Hubbard parameters by finite-difference linear response in the cell and a supercell, with ground states and bands (208 atoms, 1 k-point, spin-polarised): 58 min on 60 vCPUs (AMD EPYC)."]}}